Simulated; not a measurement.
{"formula": "MnTaVO6", "space_group": "P-31c", "property": "refractive index and optical absorption", "method": {"name": "r²SCAN+U by independent particles, moved to HSE06's gap, without excitons, local fields, phonons or spin–orbit coupling", "program": "dft", "known_error": "We have no test on magnets, and in our tests on 54 other crystals with direct gaps over 1.2 eV, it missed the refractive index measured below the gap by 3% on average."}, "notes": ["In a magnet one shift for all transitions is crude, and those within an ion's own shell, which colour many such crystals, are missing.", "The onsets share the error of HSE06's gap. In our tests on 44 magnetic insulators of 3d metals, HSE06 missed the measured gap, mostly an edge of absorption, by 0.7 eV on average, and was usually too wide.", "Coordinates of k are in the reciprocal axes of the conventional cell.", "The remaining notes are on the crystal's structure and ground state.", "In our tests on oxides of divalent Mn or Ni, the gap in r²SCAN with a U was mostly too narrow, by up to 1.8 eV.", "r²SCAN+U can choose the wrong magnetic order, or give one to a crystal that really has none."], "caution": "Some of these results are doubtful; see the notes after them.", "values": {"refractive_index_at_long_wavelengths": 2.63, "electronic_permittivity": 6.92, "refractive_index_at_589_nm": 3.57, "refractive_index_at_589_nm_by_polarisation": {"across c": 3.61, "along c": 3.5}, "birefringence_at_long_wavelengths": 0.171, "birefringence_at_589_nm": 0.104, "abbe_number": null, "onset_of_direct_absorption_at_1_per_μm_eV": 2.08, "onset_above_band_gap_eV": 0.01, "onset_of_direct_absorption_at_10_per_μm_eV": 2.18, "direct_absorption_at_589_nm_per_μm": 8.0, "efficiency_of_an_ideal_solar_cell_0.5_μm_thick_by_direct_absorption_percent": 20.9}, "structure": {"cell": {"a": 5.039, "c": 9.114}, "sites": [["Mn", "2b", 0, 0, 0], ["Ta", "2c", "1/3", "2/3", 0.25], ["V", "2d", "2/3", "1/3", 0.25], ["O", "12i", 0.0147, 0.3644, 0.6356]], "relaxed_in": "r²SCAN+U (U = 1.7 eV on Mn and 1 eV on V)", "starting_structure": "a calculated one from the Alexandria database"}, "ground_state": {"method": "r²SCAN+U", "program": "dft", "energy_above_hull_meV_per_atom": 89, "magnetic_order": "antiferromagnetic"}, "notes_on_the_results": {"notes": ["Every transition is moved up by 0.78 eV, which makes the least direct gap 2.08 eV, as in HSE06. That is also its band gap, to within 0.02 eV.", "The transition across r²SCAN+U's least direct gap, at a point near k = (0.48, 0.05, 0.32), is weak: its Kane energy 2|p|²/m is 0.16 eV, as a mean over polarisations (0.16 across c and 0.18 along c). No transition at that point up to 3.0 eV higher has a mean Kane energy of 1 eV.", "Up to 9 eV, the mean ε₂, smoothed by 0.1 eV, has peaks of 9.8 at 2.6 eV, 5.3 at 3.8 eV and 5.9 at 6.9 eV.", "Light of 589 nm lies above the direct gap, so the index there is the real part of a complex one, which we haven't tested and which can change fast with the wavelength. The mean index rises by 0.1497 from 656 to 486 nm, for an Abbe number of 17.1, which doesn't count, since the crystal absorbs at or near those wavelengths.", "Sunlight (AM1.5G) offers 13.1 mA/cm² above the band gap of 2.07 eV, of which a film 500 nm thick on a mirror, with no reflection at its front, absorbs 12.8. With only the radiative loss of a perfect absorber with that gap, a film's efficiency would be 20.9%.", "The remaining notes are on the crystal's structure and ground state.", "In rougher runs, whose k-points may differ, another magnetic order lies only 1.7 meV per Mn above the one that is given, and has a gap in r²SCAN+U that is about 0.3 eV narrower."]}, "run_times": {"this_property": ["HSE06 single point with band energies (18 atoms, 48 k-points, bands at 4 k-points, spin-polarised): 49 s on 16 vCPUs (AMD EPYC).", "r²SCAN+U single point with independent-particle optics (18 atoms, 256 k-points, 154 bands, k·p interpolation between the k-points, spin-polarised): 66 s on 16 vCPUs (AMD EPYC).", "r²SCAN+U single point with independent-particle optics (18 atoms, 256 k-points, 1 k-point for the optics, 53 empty bands, spin-polarised): 30 s on 16 vCPUs (AMD EPYC).", "Together these used 39 vCPU-minutes."]}}